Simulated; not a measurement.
{"formula": "V2(PO4)3", "space_group": "P2_1/c", "property": "refractive index and optical absorption", "method": {"name": "r²SCAN+U by independent particles, moved to HSE06's gap, without excitons, local fields, phonons or spin–orbit coupling", "program": "dft", "known_error": "We have no test on magnets, and in our tests on 54 other crystals with direct gaps over 1.2 eV, it missed the refractive index measured below the gap by 3% on average."}, "notes": ["HSE06 can hold up moments and open a false gap in a compound that is really a metal, as many with one d electron or a mixed valence are.", "The onsets share the error of HSE06's gap. In our tests on seven magnetic oxides of Ti or V, HSE06's gap was 0.9 to 2.2 eV wider than the measured one.", "The remaining notes are on the crystal's structure and ground state.", "r²SCAN+U can choose the wrong magnetic order, or give one to a crystal that really has none.", "A U can give moments to a compound with one d electron that really has none, as it does the metal SrVO₃, and VO₂, whose ions really pair."], "caution": "Some of these results are doubtful; see the notes after them.", "values": {"refractive_index_at_long_wavelengths": 2.14, "electronic_permittivity": 4.56, "refractive_index_at_589_nm": 2.54, "refractive_index_at_589_nm_by_polarisation": {"at 14° from c": 2.45, "along b": 2.53, "at 21° from a": 2.65}, "birefringence_at_long_wavelengths": 0.042, "birefringence_at_589_nm": 0.2, "abbe_number": null, "onset_of_direct_absorption_at_1_per_μm_eV": 2.04, "onset_above_band_gap_eV": 0.05, "onset_of_direct_absorption_at_10_per_μm_eV": 2.3, "direct_absorption_at_589_nm_per_μm": 3.0, "efficiency_of_an_ideal_solar_cell_0.5_μm_thick_by_direct_absorption_percent": 20.9}, "structure": {"cell": {"a": 8.287, "b": 8.469, "c": 14.202, "beta": 125}, "sites": [["V", "4e", 0.1286, 0.0311, 0.379], ["V", "4e", 0.3704, 0.0296, 0.1162], ["P", "4e", 0.0298, 0.6174, 0.6414], ["P", "4e", 0.2501, 0.1189, 0.6438], ["P", "4e", 0.4618, 0.7486, 0.9926], ["O", "4e", 0.0198, 0.7151, 0.1804], ["O", "4e", 0.0977, 0.5059, 0.7447], ["O", "4e", 0.0959, 0.0824, 0.6691], ["O", "4e", 0.1768, 0.0684, 0.9552], ["O", "4e", 0.1611, 0.0757, 0.5188], ["O", "4e", 0.1786, 0.61, 0.6123], ["O", "4e", 0.2714, 0.6546, 0.9428], ["O", "4e", 0.2846, 0.2014, 0.1592], ["O", "4e", 0.361, 0.1377, 0.4339], ["O", "4e", 0.4364, 0.0252, 0.7237], ["O", "4e", 0.4728, 0.6307, 0.5764], ["O", "4e", 0.4598, 0.6796, 0.394]], "relaxed_in": "r²SCAN+U (U = 1 eV on V)", "starting_structure": "a calculated one from the Materials Project"}, "ground_state": {"method": "r²SCAN+U", "program": "dft", "energy_above_hull_meV_per_atom": 27, "magnetic_order": "ferromagnetic", "kind_of_order_is_decided_in_this_method": false}, "notes_on_the_results": {"notes": ["Every transition is moved up by 1.32 eV, which makes the least direct gap 1.99 eV, as in HSE06. That is also its band gap.", "The transition across r²SCAN+U's least direct gap, at Γ, is weak: its Kane energy 2|p|²/m is 0.03 eV, as a mean over polarisations. The first transition at that point whose mean Kane energy is 1 eV or more lies 1.58 eV higher.", "Some polarisation reaches 1 per μm at 1.99 eV, and at 2.11 eV all of them do, a spread of 0.12 eV. The first polarisation lies at 61° from a and the last at 11° from c, 75° apart.", "Up to 9 eV, the mean ε₂, smoothed by 0.1 eV, has peaks of 1.8 at 2.3 eV, 7.1 at 3.9 eV and 2.5 at 7.5 eV.", "Light of 589 nm lies above the direct gap, so the index there is the real part of a complex one, which we haven't tested and which can change fast with the wavelength. The mean index doesn't rise from 656 nm to 486, where it is 2.36 and 2.21, so it has no Abbe number.", "Sunlight (AM1.5G) offers 14.8 mA/cm² above the band gap of 1.99 eV, of which a film 500 nm thick on a mirror, with no reflection at its front, absorbs 13.5. With only the radiative loss of a perfect absorber with that gap, a film's efficiency would be 20.9%. That is as uncertain as the absorption near the edge.", "The shift exceeds the gap that it corrects, so the strength of the absorption near the edge is uncertain. Where that absorption is strong, the index is uncertain too, even at long wavelengths. In a magnet one shift for all transitions is crude, and those within an ion's own shell, which colour many such crystals, are missing.", "The remaining notes are on the crystal's structure and ground state.", "The magnetic order is undecided, since the lowest states are too close to rank with confidence.", "The gap depends on the order: in r²SCAN+U and on the same k-points, another state, with opposed spins and no net moment, has a gap that is 0.10 eV wider."]}, "run_times": {"this_property": ["HSE06 single point with band energies (68 atoms, 8 k-points, bands at 5 k-points, spin-polarised): 2.9 min on 32 vCPUs (AMD EPYC).", "r²SCAN+U single point with independent-particle optics, 2 runs (68 atoms, 72 k-points, spin-polarised): 7.4 min (1 k-point for the optics, 124 empty bands) and 63 min (224 empty bands, k·p interpolation between the k-points) on 16 vCPUs (AMD EPYC).", "Together these used 20 vCPU-hours."]}}